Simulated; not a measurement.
{"material": "amorphous Ta₀.₈Zr₀.₂O₂.₄ on Ga₂AsP", "family": "amorphous insulators on silicon, germanium and other cubic channels", "design": {"channel": "Ga2AsP", "host": "Ta", "guest": "Zr", "share": 0.2, "nitrogen": 0}, "what": "one periodic stack of amorphous Ta₀.₈Zr₀.₂O₂.₄ and Ga₂AsP(001), with two interfaces", "formula": "Ga48Ta28Zr7As20O96P20", "method": "A stack is periodic, with two abrupt interfaces on Ga₂AsP(001), and has no native oxide, interlayer, hydrogen or fixed charge. Both of the channel's faces end in Ga. The insulator has just enough extra anions to take the electrons of the faces' cut bonds. The channel is an unstrained, ordered cell of eight atoms, and not a random alloy. The insulator was melted and quenched between the faces by the learned potential PET-MAD, with every mass set to 25 u, under restraints that keep the channel whole, its back bonds free of anions, the anions apart and the film unpolarised. Then r²SCAN relaxed it for up to about eight steps at one k-point, with the channel's inner planes held, and lined up the two sides by the potentials at their atoms. The insulator's edges are medians over 6 cells of the glass alone, which PET-MAD quenched and r²SCAN relaxed. They are from PBE0 with 1/ε∞ of exact exchange, in one snapshot of PET-MAD's zero-point and 300 K vibrations. The channel's edges are HSE06's at r²SCAN's lattice, with the valence edge raised as spin–orbit coupling raises r²SCAN's. The code is our DFT code, but for the channel's lattice and spin–orbit shift and the glass's ε∞, which are VASP's.", "check_against_measurements": {"summary": "This method failed its check, against internal photoemission from one group on 12 channels and photoemission from seven groups on silicon. Between channels, a change in the insulator's conduction edge over the channel's valence edge was 0.68 eV off (root mean square), where 0.5 was allowed and predicting no change gives 0.70. A change of insulator was 0.69 eV off for electrons, against 0.64, and 0.87 for holes, against 0.92. Without silica, both were about twice as far off as predicting no change. Against internal photoemission, the conduction edges of insulators other than silica lay 0.5 eV too low on silicon, on average, and 0.5 eV too high on germanium. Barriers for holes were 0.7 eV too high on average, and Al₂O₃'s and HfO₂'s on silicon 0.9 to 2.3 eV too high. Nine of the alloy channels weren't compared, SiGe among them. The channel's gap, which the barrier for electrons subtracts, is unchecked, as are the density, the permittivity and the bonds.", "properties": {}}, "caveats": ["The potential feels no long-range field, and it sets where the ions near the interface end up, and so the interface's dipole. Melting eight pairs again in r²SCAN moved their mean barriers by up to 0.7 eV, and the standard errors leave that out.", "A stack has a gap if r²SCAN gives it over 0.3 eV at its one k-point. The others are averaged in, and the mean is unsound if they are the majority.", "By our own rule, a cell is partly crystallised if its cations' strongest Bragg peak is over half a perfect crystal's. Glassy ones have 0.15 to 0.4 of it, and some lie between.", "The hybrid's gaps of these glasses can miss those of real films by about 2 eV either way. Silica's is 9.9 eV against a measured 8.9 (Afanas'ev and Stesmans, 2000)."], "this_stack": {"electron_barrier_ev": 0.745, "hole_barrier_ev": 3.003, "r2scan_gap_at_one_k_point_ev": 1.948}, "mean_of_all_stacks": {"electron_barrier_ev": 0.809, "hole_barrier_ev": 2.939, "percent_with_a_gap": 100.0}, "partly_crystallised": false, "strongest_bragg_peak_of_the_cations": 0.231, "mean_atom_of_the_channel_faces": {"bonds_to_insulator_anions": 2.0, "bonds_to_insulator_cations": 0.0, "bonds_along_the_face": 0.0, "share_with_under_four_bonds": 0.062}, "largest_force_left_ev_angstrom": 0.08, "quench_ps": 13.8, "structure_from_learned_potential": {"lattice_angstrom": [[11.115, 0.0, 0.0], [0.0, 11.115, 0.0], [0.0, 0.0, 30.505]], "sites_fractional": [["Ga", 0.0321, 0.0277, 0.4511], ["Ga", 0.2272, 0.2422, 0.4576], ["Ga", 0.0361, 0.5066, 0.4615], ["Ga", 0.2192, 0.7355, 0.4525], ["Ga", 0.506, 0.0115, 0.4581], ["Ga", 0.7274, 0.2347, 0.4614], ["Ga", 0.5354, 0.5283, 0.4595], ["Ga", 0.7359, 0.7528, 0.4469], ["P", 0.1288, 0.3781, 0.4097], ["As", 0.3721, 0.128, 0.4125], ["P", 0.1204, 0.8759, 0.4071], ["As", 0.38, 0.6265, 0.4134], ["P", 0.6275, 0.3774, 0.4148], ["As", 0.8728, 0.1333, 0.4121], ["P", 0.615, 0.8821, 0.4087], ["As", 0.8834, 0.6221, 0.4134], ["Ga", 0.0036, 0.2543, 0.3653], ["Ga", 0.2478, 0.9999, 0.365], ["Ga", 0.001, 0.7487, 0.3642], ["Ga", 0.2519, 0.5008, 0.3657], ["Ga", 0.5042, 0.2519, 0.3667], ["Ga", 0.7488, 0.0053, 0.3651], ["Ga", 0.4998, 0.7483, 0.3641], ["Ga", 0.7495, 0.5007, 0.3668], ["P", 0.125, 0.125, 0.3188], ["As", 0.375, 0.375, 0.3188], ["P", 0.125, 0.625, 0.3188], ["As", 0.375, 0.875, 0.3188], ["P", 0.625, 0.125, 0.3188], ["As", 0.875, 0.375, 0.3188], ["P", 0.625, 0.625, 0.3188], ["As", 0.875, 0.875, 0.3188], ["Ga", 0.0044, 0.0, 0.2733], ["Ga", 0.2456, 0.25, 0.2733], ["Ga", 0.0044, 0.5, 0.2733], ["Ga", 0.2456, 0.75, 0.2733], ["Ga", 0.5044, 0.0, 0.2733], ["Ga", 0.7456, 0.25, 0.2733], ["Ga", 0.5044, 0.5, 0.2733], ["Ga", 0.7456, 0.75, 0.2733], ["P", 0.125, 0.375, 0.2277], ["As", 0.375, 0.125, 0.2277], ["P", 0.125, 0.875, 0.2277], ["As", 0.375, 0.625, 0.2277], ["P", 0.625, 0.375, 0.2277], ["As", 0.875, 0.125, 0.2277], ["P", 0.625, 0.875, 0.2277], ["As", 0.875, 0.625, 0.2277], ["Ga", 0.0044, 0.25, 0.1822], ["Ga", 0.2456, 0.0, 0.1822], ["Ga", 0.0044, 0.75, 0.1822], ["Ga", 0.2456, 0.5, 0.1822], ["Ga", 0.5044, 0.25, 0.1822], ["Ga", 0.7456, 0.0, 0.1822], ["Ga", 0.5044, 0.75, 0.1822], ["Ga", 0.7456, 0.5, 0.1822], ["P", 0.125, 0.125, 0.1366], ["As", 0.375, 0.375, 0.1366], ["P", 0.125, 0.625, 0.1366], ["As", 0.375, 0.875, 0.1366], ["P", 0.625, 0.125, 0.1366], ["As", 0.875, 0.375, 0.1366], ["P", 0.625, 0.625, 0.1366], ["As", 0.875, 0.875, 0.1366], ["Ga", 0.9981, 0.0065, 0.0919], ["Ga", 0.248, 0.2461, 0.0892], ["Ga", 0.0078, 0.4956, 0.0915], ["Ga", 0.2487, 0.7484, 0.092], ["Ga", 0.5034, 0.0016, 0.0898], ["Ga", 0.7459, 0.2499, 0.0886], ["Ga", 0.5037, 0.5007, 0.0911], ["Ga", 0.7503, 0.7481, 0.0931], ["P", 0.1258, 0.3746, 0.045], ["As", 0.3673, 0.1139, 0.0417], ["P", 0.1257, 0.8814, 0.0505], ["As", 0.3783, 0.6275, 0.0455], ["P", 0.6168, 0.3745, 0.0438], ["As", 0.8786, 0.1277, 0.0412], ["P", 0.638, 0.8775, 0.0491], ["As", 0.87, 0.615, 0.0468], ["Ga", 0.034, 0.2306, 0.9967], ["Ga", 0.2205, 0.9988, 0.9944], ["Ga", 0.9981, 0.7558, 0.0135], ["Ga", 0.2557, 0.4926, 0.0014], ["Ga", 0.4877, 0.2513, 0.9987], ["Ga", 0.7222, 0.0201, 0.0002], ["Ga", 0.5291, 0.7442, 0.0063], ["Ga", 0.7262, 0.507, 0.9988], ["Ta", 0.3303, 0.3156, 0.9111], ["O", 0.7243, 0.0362, 0.562], ["Ta", 0.8431, 0.3551, 0.912], ["O", 0.6255, 0.6294, 0.9796], ["Ta", 0.1576, 0.5154, 0.6106], ["O", 0.0732, 0.9864, 0.7467], ["O", 0.1713, 0.3882, 0.9006], ["O", 0.8528, 0.7458, 0.6941], ["O", 0.3375, 0.713, 0.8959], ["O", 0.3829, 0.1421, 0.6842], ["O", 0.9718, 0.4045, 0.7198], ["Ta", 0.1619, 0.6489, 0.7716], ["O", 0.125, 0.6302, 0.4815], ["Ta", 0.7398, 0.6742, 0.5409], ["O", 0.8954, 0.9163, 0.8767], ["O", 0.3328, 0.2825, 0.5994], ["O", 0.0314, 0.4378, 0.5872], ["O", 0.1937, 0.5991, 0.9607], ["Zr", 0.9779, 0.1209, 0.6337], ["O", 0.024, 0.5568, 0.8045], ["O", 0.6053, 0.5971, 0.6617], ["Zr", 0.7268, 0.6403, 0.7131], ["O", 0.1338, 0.2889, 0.8143], ["O", 0.9659, 0.9789, 0.5888], ["Zr", 0.4369, 0.8674, 0.9066], ["O", 0.401, 0.755, 0.5738], ["Ta", 0.6595, 0.9249, 0.7662], ["O", 0.3886, 0.4056, 0.8669], ["O", 0.3188, 0.6235, 0.646], ["O", 0.2811, 0.0729, 0.7904], ["O", 0.8072, 0.5117, 0.9438], ["O", 0.5992, 0.0409, 0.7207], ["O", 0.1513, 0.1442, 0.641], ["O", 0.9467, 0.1925, 0.7667], ["O", 0.9448, 0.8197, 0.7916], ["O", 0.7156, 0.9229, 0.8239], ["O", 0.4643, 0.9867, 0.5203], ["O", 0.3008, 0.3173, 0.5046], ["O", 0.5027, 0.4731, 0.6068], ["Ta", 0.8855, 0.3634, 0.5516], ["O", 0.7273, 0.4389, 0.8595], ["O", 0.1548, 0.8205, 0.5639], ["O", 0.2802, 0.5098, 0.5684], ["O", 0.6554, 0.6363, 0.4834], ["Zr", 0.4302, 0.1158, 0.8339], ["O", 0.237, 0.5597, 0.8307], ["O", 0.6055, 0.1287, 0.9834], ["O", 0.1407, 0.1269, 0.9734], ["O", 0.0759, 0.0335, 0.8341], ["Zr", 0.425, 0.5832, 0.8479], ["O", 0.677, 0.2524, 0.7534], ["O", 0.3148, 0.1708, 0.8809], ["O", 0.9813, 0.4018, 0.5032], ["Ta", 0.5171, 0.183, 0.7201], ["O", 0.7476, 0.0302, 0.9371], ["O", 0.9835, 0.9374, 0.6685], ["O", 0.5247, 0.2642, 0.5467], ["O", 0.5699, 0.2917, 0.6748], ["Ta", 0.8536, 0.5388, 0.822], ["O", 0.4864, 0.8573, 0.9669], ["O", 0.7739, 0.2835, 0.516], ["O", 0.5589, 0.0255, 0.8896], ["O", 0.8084, 0.385, 0.7901], ["O", 0.9588, 0.3042, 0.9503], ["Ta", 0.7251, 0.9094, 0.89], ["Ta", 0.852, 0.9343, 0.5443], ["Ta", 0.3196, 0.1361, 0.6244], ["O", 0.5419, 0.4753, 0.8025], ["O", 0.7538, 0.3799, 0.6056], ["O", 0.6211, 0.1157, 0.4825], ["Ta", 0.3524, 0.8761, 0.7941], ["O", 0.1893, 0.4124, 0.6591], ["O", 0.5904, 0.7929, 0.8823], ["Zr", 0.0522, 0.8238, 0.6176], ["O", 0.2071, 0.8512, 0.6533], ["O", 0.9456, 0.9728, 0.4986], ["O", 0.483, 0.2466, 0.9354], ["O", 0.537, 0.5672, 0.8951], ["O", 0.2553, 0.8901, 0.9474], ["O", 0.6205, 0.6865, 0.5807], ["O", 0.787, 0.6105, 0.7732], ["O", 0.936, 0.2229, 0.5839], ["Ta", 0.8462, 0.2845, 0.7332], ["Ta", 0.3246, 0.7769, 0.6864], ["O", 0.0688, 0.6501, 0.6281], ["O", 0.3479, 0.9463, 0.8531], ["Zr", 0.6915, 0.6369, 0.9122], ["Ta", 0.5669, 0.103, 0.5498], ["Ta", 0.6403, 0.3474, 0.8112], ["O", 0.3396, 0.3733, 0.973], ["O", 0.0646, 0.7213, 0.7302], ["Ta", 0.3939, 0.3852, 0.5471], ["O", 0.7586, 0.825, 0.5039], ["O", 0.7624, 0.7972, 0.933], ["Ta", 0.0204, 0.8756, 0.8405], ["O", 0.1364, 0.1233, 0.4787], ["O", 0.8156, 0.6576, 0.8618], ["O", 0.0335, 0.7837, 0.9582], ["O", 0.791, 0.2087, 0.8849], ["O", 0.9571, 0.4306, 0.8669], ["O", 0.4744, 0.7845, 0.6586], ["O", 0.0925, 0.7517, 0.8758], ["Ta", 0.3075, 0.8747, 0.5479], ["O", 0.7462, 0.4498, 0.6977], ["O", 0.2978, 0.8438, 0.4888], ["O", 0.5038, 0.978, 0.7937], ["Ta", 0.1342, 0.3735, 0.7148], ["Ta", 0.122, 0.43, 0.8441], ["O", 0.431, 0.7359, 0.8082], ["Ta", 0.644, 0.4232, 0.6462], ["Ta", 0.9522, 0.8675, 0.7253], ["O", 0.8188, 0.5333, 0.5473], ["Ta", 0.1796, 0.7417, 0.9289], ["O", 0.8694, 0.199, 0.6802], ["O", 0.4654, 0.2281, 0.7771], ["O", 0.1991, 0.4767, 0.7541], ["O", 0.3511, 0.8945, 0.7309], ["O", 0.2821, 0.0207, 0.5799], ["O", 0.491, 0.0857, 0.6036], ["Ta", 0.472, 0.6466, 0.6174], ["O", 0.6286, 0.7758, 0.7434], ["O", 0.2983, 0.6686, 0.7351], ["O", 0.4825, 0.4925, 0.5139], ["O", 0.172, 0.2196, 0.7296], ["Ta", 0.1189, 0.1187, 0.7806], ["O", 0.7012, 0.3172, 0.9472], ["O", 0.8141, 0.9571, 0.7404], ["O", 0.5772, 0.2341, 0.8536], ["Ta", 0.6423, 0.173, 0.9187], ["O", 0.1906, 0.8034, 0.8012], ["O", 0.8657, 0.7749, 0.5727]]}, "structure_after_r2scan": {"lattice_angstrom": [[11.115, 0.0, 0.0], [0.0, 11.115, 0.0], [0.0, 0.0, 30.505]], "sites_fractional": [["Ga", 0.0293, 0.0254, 0.4495], ["Ga", 0.2275, 0.2363, 0.4553], ["Ga", 0.0342, 0.5004, 0.461], ["Ga", 0.2174, 0.7309, 0.4507], ["Ga", 0.5045, 0.0063, 0.457], ["Ga", 0.7244, 0.23, 0.4601], ["Ga", 0.5345, 0.5239, 0.4585], ["Ga", 0.7349, 0.7479, 0.4461], ["P", 0.1283, 0.3749, 0.4089], ["As", 0.373, 0.1243, 0.4113], ["P", 0.119, 0.8735, 0.4064], ["As", 0.38, 0.6238, 0.4129], ["P", 0.6262, 0.3744, 0.4138], ["As", 0.871, 0.1318, 0.411], ["P", 0.6151, 0.8789, 0.4081], ["As", 0.8829, 0.6187, 0.4134], ["Ga", 0.0028, 0.2525, 0.3647], ["Ga", 0.2464, 0.9985, 0.3645], ["Ga", 0.9998, 0.7463, 0.3638], ["Ga", 0.2504, 0.5, 0.3652], ["Ga", 0.5038, 0.2503, 0.366], ["Ga", 0.7475, 0.0036, 0.3646], ["Ga", 0.499, 0.7467, 0.3637], ["Ga", 0.748, 0.4993, 0.3664], ["P", 0.125, 0.125, 0.3188], ["As", 0.375, 0.375, 0.3188], ["P", 0.125, 0.625, 0.3188], ["As", 0.375, 0.875, 0.3188], ["P", 0.625, 0.125, 0.3188], ["As", 0.875, 0.375, 0.3188], ["P", 0.625, 0.625, 0.3188], ["As", 0.875, 0.875, 0.3188], ["Ga", 0.0044, 0.0, 0.2733], ["Ga", 0.2456, 0.25, 0.2733], ["Ga", 0.0044, 0.5, 0.2733], ["Ga", 0.2456, 0.75, 0.2733], ["Ga", 0.5044, 0.0, 0.2733], ["Ga", 0.7456, 0.25, 0.2733], ["Ga", 0.5044, 0.5, 0.2733], ["Ga", 0.7456, 0.75, 0.2733], ["P", 0.125, 0.375, 0.2277], ["As", 0.375, 0.125, 0.2277], ["P", 0.125, 0.875, 0.2277], ["As", 0.375, 0.625, 0.2277], ["P", 0.625, 0.375, 0.2277], ["As", 0.875, 0.125, 0.2277], ["P", 0.625, 0.875, 0.2277], ["As", 0.875, 0.625, 0.2277], ["Ga", 0.0044, 0.25, 0.1822], ["Ga", 0.2456, 0.0, 0.1822], ["Ga", 0.0044, 0.75, 0.1822], ["Ga", 0.2456, 0.5, 0.1822], ["Ga", 0.5044, 0.25, 0.1822], ["Ga", 0.7456, 0.0, 0.1822], ["Ga", 0.5044, 0.75, 0.1822], ["Ga", 0.7456, 0.5, 0.1822], ["P", 0.125, 0.125, 0.1366], ["As", 0.375, 0.375, 0.1366], ["P", 0.125, 0.625, 0.1366], ["As", 0.375, 0.875, 0.1366], ["P", 0.625, 0.125, 0.1366], ["As", 0.875, 0.375, 0.1366], ["P", 0.625, 0.625, 0.1366], ["As", 0.875, 0.875, 0.1366], ["Ga", 0.9997, 0.0056, 0.092], ["Ga", 0.2457, 0.2459, 0.0893], ["Ga", 0.0073, 0.4957, 0.0911], ["Ga", 0.2482, 0.7486, 0.0915], ["Ga", 0.5023, 0.0019, 0.0905], ["Ga", 0.7462, 0.249, 0.0881], ["Ga", 0.504, 0.5011, 0.091], ["Ga", 0.7502, 0.7473, 0.0933], ["P", 0.1229, 0.372, 0.0438], ["As", 0.3641, 0.1112, 0.042], ["P", 0.1271, 0.8839, 0.0486], ["As", 0.3767, 0.6265, 0.0446], ["P", 0.6147, 0.3725, 0.0432], ["As", 0.8813, 0.1238, 0.0403], ["P", 0.6349, 0.8759, 0.0496], ["As", 0.8688, 0.6148, 0.0457], ["Ga", 0.0321, 0.229, 0.9938], ["Ga", 0.2199, 0.0026, 0.9913], ["Ga", 0.9946, 0.7596, 0.0134], ["Ga", 0.256, 0.4887, 0.0012], ["Ga", 0.4789, 0.2516, 0.9985], ["Ga", 0.721, 0.0165, 0.0012], ["Ga", 0.5269, 0.7443, 0.0058], ["Ga", 0.7237, 0.507, 0.9991], ["Ta", 0.3094, 0.2943, 0.9137], ["O", 0.7206, 0.0284, 0.5617], ["Ta", 0.8228, 0.3425, 0.9102], ["O", 0.6193, 0.6259, 0.9787], ["Ta", 0.1566, 0.5021, 0.6101], ["O", 0.0615, 0.9726, 0.7438], ["O", 0.1521, 0.3658, 0.9006], ["O", 0.8421, 0.7295, 0.6925], ["O", 0.3295, 0.7034, 0.8958], ["O", 0.3745, 0.1285, 0.6815], ["O", 0.9628, 0.3859, 0.7149], ["Ta", 0.1503, 0.6308, 0.7704], ["O", 0.1232, 0.6257, 0.4794], ["Ta", 0.7407, 0.6654, 0.5398], ["O", 0.8844, 0.908, 0.8749], ["O", 0.3258, 0.2722, 0.5968], ["O", 0.0294, 0.4206, 0.5886], ["O", 0.1863, 0.593, 0.9607], ["Zr", 0.9692, 0.1074, 0.632], ["O", 0.0115, 0.5395, 0.8039], ["O", 0.5959, 0.5822, 0.6605], ["Zr", 0.716, 0.6251, 0.712], ["O", 0.1202, 0.2703, 0.8134], ["O", 0.9673, 0.9691, 0.5861], ["Zr", 0.4268, 0.8575, 0.9063], ["O", 0.4016, 0.7467, 0.5712], ["Ta", 0.6481, 0.9095, 0.7644], ["O", 0.376, 0.3962, 0.8752], ["O", 0.3139, 0.6117, 0.6421], ["O", 0.2711, 0.0544, 0.7879], ["O", 0.7965, 0.5006, 0.9428], ["O", 0.5883, 0.0239, 0.7179], ["O", 0.142, 0.1375, 0.6392], ["O", 0.9369, 0.1773, 0.7642], ["O", 0.9328, 0.8077, 0.7902], ["O", 0.7046, 0.9105, 0.8219], ["O", 0.4612, 0.9814, 0.5187], ["O", 0.3052, 0.3086, 0.5019], ["O", 0.4955, 0.4635, 0.6044], ["Ta", 0.885, 0.3551, 0.5508], ["O", 0.7151, 0.4196, 0.8553], ["O", 0.1536, 0.8081, 0.5614], ["O", 0.2715, 0.497, 0.5653], ["O", 0.6565, 0.6291, 0.482], ["Zr", 0.421, 0.1022, 0.8318], ["O", 0.2237, 0.5392, 0.8305], ["O", 0.6132, 0.1371, 0.9858], ["O", 0.1533, 0.1401, 0.9684], ["O", 0.067, 0.0159, 0.832], ["Zr", 0.412, 0.5656, 0.8479], ["O", 0.6658, 0.2366, 0.7501], ["O", 0.3034, 0.1615, 0.8755], ["O", 0.9851, 0.3936, 0.5034], ["Ta", 0.5092, 0.1676, 0.7172], ["O", 0.7298, 0.0155, 0.9378], ["O", 0.9745, 0.9193, 0.6661], ["O", 0.5249, 0.2583, 0.5467], ["O", 0.5623, 0.2761, 0.6713], ["Ta", 0.8404, 0.5213, 0.8202], ["O", 0.4851, 0.8564, 0.9656], ["O", 0.7733, 0.2807, 0.5141], ["O", 0.5486, 0.0156, 0.8865], ["O", 0.7956, 0.3703, 0.7862], ["O", 0.9343, 0.292, 0.9506], ["Ta", 0.7143, 0.9011, 0.8887], ["Ta", 0.8489, 0.9295, 0.5424], ["Ta", 0.3106, 0.1264, 0.622], ["O", 0.5223, 0.4572, 0.8012], ["O", 0.7491, 0.3728, 0.6036], ["O", 0.6182, 0.1116, 0.4815], ["Ta", 0.3409, 0.859, 0.7933], ["O", 0.1917, 0.4037, 0.6598], ["O", 0.5819, 0.7839, 0.8819], ["Zr", 0.0471, 0.8106, 0.6143], ["O", 0.2012, 0.8384, 0.6515], ["O", 0.9369, 0.9739, 0.4963], ["O", 0.4559, 0.2074, 0.937], ["O", 0.5335, 0.5589, 0.8913], ["O", 0.2502, 0.8852, 0.9454], ["O", 0.6205, 0.6719, 0.5797], ["O", 0.7744, 0.5976, 0.7721], ["O", 0.9276, 0.2102, 0.5825], ["Ta", 0.8363, 0.269, 0.7307], ["Ta", 0.3159, 0.7615, 0.6847], ["O", 0.0654, 0.6371, 0.6253], ["O", 0.3399, 0.932, 0.8513], ["Zr", 0.6835, 0.6301, 0.9123], ["Ta", 0.5639, 0.0961, 0.5489], ["Ta", 0.6248, 0.3311, 0.8079], ["O", 0.3414, 0.367, 0.9732], ["O", 0.0506, 0.7037, 0.73], ["Ta", 0.3928, 0.378, 0.5454], ["O", 0.7569, 0.8181, 0.5031], ["O", 0.7583, 0.7885, 0.9308], ["Ta", 0.0085, 0.8605, 0.8396], ["O", 0.1358, 0.1187, 0.4768], ["O", 0.8062, 0.6389, 0.8609], ["O", 0.0274, 0.7836, 0.9574], ["O", 0.7761, 0.1896, 0.8871], ["O", 0.9409, 0.4107, 0.8652], ["O", 0.4676, 0.7721, 0.6576], ["O", 0.0836, 0.7394, 0.8755], ["Ta", 0.3055, 0.8662, 0.5458], ["O", 0.7355, 0.436, 0.6958], ["O", 0.2964, 0.8395, 0.4868], ["O", 0.4923, 0.9612, 0.7911], ["Ta", 0.1259, 0.3562, 0.713], ["Ta", 0.1069, 0.4108, 0.8436], ["O", 0.4165, 0.7167, 0.8067], ["Ta", 0.6357, 0.4095, 0.6438], ["Ta", 0.9406, 0.8516, 0.7234], ["O", 0.8228, 0.5262, 0.5454], ["Ta", 0.171, 0.7346, 0.9287], ["O", 0.8559, 0.1818, 0.6779], ["O", 0.4556, 0.2129, 0.7742], ["O", 0.1835, 0.4576, 0.7543], ["O", 0.3414, 0.8751, 0.7299], ["O", 0.2735, 0.0115, 0.5776], ["O", 0.4828, 0.0759, 0.6014], ["Ta", 0.4697, 0.6384, 0.6154], ["O", 0.616, 0.7609, 0.7419], ["O", 0.282, 0.6476, 0.7313], ["O", 0.48, 0.4874, 0.5126], ["O", 0.1663, 0.2033, 0.7284], ["Ta", 0.1103, 0.1023, 0.7786], ["O", 0.6645, 0.3209, 0.9375], ["O", 0.8026, 0.9416, 0.7375], ["O", 0.5642, 0.2224, 0.8511], ["Ta", 0.625, 0.1591, 0.9205], ["O", 0.179, 0.7858, 0.7996], ["O", 0.8651, 0.7679, 0.5709]]}, "definitions": "The barrier for holes is the channel's valence edge less the insulator's, and that for electrons is the insulator's conduction edge less the channel's. By our own rule, the glass's valence edge passes over one filled level for every 20 anions, which in oxides usually puts it 0.2 to 0.7 eV under the highest, and with nitrogen can put it further. Its conduction edge passes over up to as many empty levels that are spread over fewer than ten atoms.", "run_times": ["r²SCAN and HSE06 on the channel's crystal in our DFT code (8 atoms): 49 s on 16 vCPUs (AMD EPYC).", "melt, quench and vibrations of the glass with PET-MAD, 6 runs (102 atoms): 1,715 to 2,335 s each on 4 vCPUs (AMD EPYC).", "r²SCAN relaxation of the glass in our DFT code, 6 runs (102 atoms): 155 to 706 s each on 16 vCPUs (AMD EPYC, Intel Xeon).", "levels of the glass in our DFT code, once with HSE06 and twice with dielectric-dependent PBE0, 6 runs (102 atoms): 249 to 494 s each on 16 vCPUs (AMD EPYC, Intel Xeon).", "melt and quench of the insulator on the channel with PET-MAD, 10 runs (219 atoms): 497 to 1,526 s each on 16 vCPUs (AMD EPYC, Intel Xeon).", "r²SCAN relaxation of the stack in our DFT code, 10 runs (219 atoms): 157 to 422 s each on 16 vCPUs (AMD EPYC, Intel Xeon)."]}